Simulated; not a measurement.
{"formula": "Sc12Ni6Zn", "space_group": "Im-3", "property": "relaxed structure and formation energy", "method": {"name": "r²SCAN", "program": "dft", "known_error": "On alloys and other crystals with few anions or none in our tests, it missed measured formation enthalpies by 0.05 eV per atom and volumes by 1.5% on average. Its competing phases and elements may have used any of our builds. Put on one zero, their energies agreed within 0.13 meV per atom in nine of ten, but about one magnetic run in fifty ended in another state."}, "notes": ["A learned potential took the relaxation's first steps, and DFT finished it. No distortion of lower symmetry was looked for, except any that an order of spins or orbitals brings, so the crystal may be unstable against one.", "The hull is built from a list of measured and predicted phases of these elements, in the same method. Most of those were relaxed by a learned potential and then loosely by DFT, which in a few left the potential's cell as it was.", "In our tests the cohesive energies of 22 transition metals missed by 0.4 eV per atom on average, and a compound carries its elements' errors in proportion.", "The states at the Fermi level are averaged over about 0.1 eV.", "The formation energy is relative to hcp Sc (ferromagnetic in r²SCAN, unlike the real metal; the moments lower that metal by about 40 meV per Sc atom), ferromagnetic fcc Ni and hcp Zn.", "Our list of phases has no other structure of this formula, so none was compared."], "caution": "Some of these results are doubtful; see the notes after them.", "values": {"formation_energy_eV_per_atom": -0.322, "energy_above_hull_meV_per_atom": 37, "cohesive_energy_eV_per_atom": 4.41, "band_gap_eV": 0.0, "states_at_fermi_level_per_eV_per_atom": 0.93, "unenhanced_sommerfeld_coefficient_mJ_per_K2_per_mol_of_atoms": 2.19, "density_g_per_cm3": 4.43, "volume_Å3_per_atom": 18.88, "magnetic_order": "ferromagnetic", "kind_of_order_is_decided_in_this_method": false, "net_moment_μB_per_formula_unit": 2.55, "dimensions_of_bonding": 3, "is_polar": false, "nearest_neighbours_Å": {"Ni–Ni": 2.33, "Sc–Ni": 2.46, "Sc–Zn": 3.13}, "neighbours": {"Sc": "4 Ni (1 at 2.46, 2 at 2.75 and 1 at 3.16 Å), 1 Zn at 3.13 Å and 9 Sc (4 at 3.27 and 5 at 3.35 Å)", "Ni": "1 Ni at 2.33 Å and 8 Sc (2 at 2.46, 4 at 2.75 and 2 at 3.16 Å)", "Zn": "12 Sc at 3.13 Å [icosahedron]"}, "lowest_mixture_of_other_formulas": [{"formula": "Sc2Ni", "space_group": "Pnma", "share_of_atoms": 0.474, "formation_energy_eV_per_atom": -0.337, "structure_is_by_analogy": true}, {"formula": "ScNi", "space_group": "Pm-3m", "share_of_atoms": 0.281, "formation_energy_eV_per_atom": -0.466, "structure_is_from": "the Materials Project"}, {"formula": "Sc10NiZn3", "space_group": "P6_3/mmc", "share_of_atoms": 0.246, "formation_energy_eV_per_atom": -0.282, "structure_is_by_analogy": true}], "energy_above_that_mixture_meV_per_atom": 37}, "structure": {"cell": {"a": 8.952}, "sites": [["Sc", "24g", 0, 0.1874, 0.295], ["Ni", "12e", 0.1301, 0, 0.5], ["Zn", "2a", 0, 0, 0]], "relaxed_in": "r²SCAN", "before_relaxation": {"source": "a calculated one from the Alexandria database", "space_group": "Im-3", "cell": {"a": 8.99}, "sites": [["Sc", "24g", 0, 0.1862, 0.2945], ["Ni", "12e", 0.132, 0, 0.5], ["Zn", "2a", 0, 0, 0]]}}, "notes_on_the_results": {"notes": ["The magnetic order is undecided, since the lowest states are too close to rank with confidence. DFT often gives a metal weak moments that the real one lacks, so this one's may not be real."]}, "run_times": {"relaxation_and_ground_state": ["The learned potential PET-OMat, first guess at the structure, which DFT may not use (19 atoms): 8 s on 4 vCPUs (Intel Xeon).", "r²SCAN single point, 5 runs (19 atoms): from 10 s (5×5×5 k-mesh, light settings) to 38 s (256 k-points) on 4 vCPUs (Intel Xeon), summing to 1.8 min.", "r²SCAN single point, 7 runs (spin-polarised): from 9 s (19 atoms, 6×6×6 k-mesh, light settings) to 68 s (19 atoms, 5×5×5 k-mesh, light settings) on 16 vCPUs (Intel Xeon), summing to 4.5 min.", "r²SCAN relaxation (19 atoms, 5×5×5 k-mesh, spin-polarised, 5 steps): 22 s on 16 vCPUs (Intel Xeon).", "r²SCAN single point with band energies (19 atoms, 256 k-points, bands at 59 k-points, spin-polarised): 68 s on 16 vCPUs (Intel Xeon).", "Together these used 1.7 vCPU-hours."]}}